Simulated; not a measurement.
{"formula": "Zr12IrIn3", "space_group": "P4/mmm", "property": "electric field gradients and quadrupole couplings", "method": {"name": "r²SCAN", "program": "dft", "known_error": "These runs use's own PAW data, which differ from the ground state's."}, "notes": ["The gradients are for atoms at rest. Vzz is the tensor's principal value of largest size. A coupling is the size of eQVzz/h, for the isotope's tabulated quadrupole moment Q (Stone, IAEA, INDC(NDS)-0833, 2021). A site's number counts its element's sites in the structure's order.", "Spin–orbit coupling is left out, which can move the gradients at and beside Ir and In. In our tests it moved some heavy elements' by next to nothing, and Bi's in Bi₂Se₃ by over half."], "structure": {"cell": {"a": 4.515, "c": 17.067}, "sites": [["Zr", "1a", 0, 0, 0], ["Zr", "1b", 0, 0, 0.5], ["Zr", "2g", 0, 0, 0.2395], ["Zr", "4i", 0, 0.5, 0.109], ["Zr", "4i", 0, 0.5, 0.3716], ["Ir", "1c", 0.5, 0.5, 0], ["In", "1d", 0.5, 0.5, 0.5], ["In", "2h", 0.5, 0.5, 0.2414]], "relaxed_in": "r²SCAN", "starting_structure": "a calculated one from the Alexandria database"}, "values": {"sites": {"Zr1": {"Vzz_1e21_V_per_m2": 8.14, "asymmetry": 0.0, "isotope": "91Zr", "quadrupole_coupling_size_MHz": 34.7, "highest_NQR_line_MHz": 10.4}, "Zr2": {"Vzz_1e21_V_per_m2": -1.34, "asymmetry": 0.0, "isotope": "91Zr", "quadrupole_coupling_size_MHz": 5.68, "highest_NQR_line_MHz": 1.71}, "Zr3": {"Vzz_1e21_V_per_m2": -4.55, "asymmetry": 0.0, "isotope": "91Zr", "quadrupole_coupling_size_MHz": 19.3, "highest_NQR_line_MHz": 5.8}, "Zr4": {"Vzz_1e21_V_per_m2": 3.55, "asymmetry": 0.66, "isotope": "91Zr", "quadrupole_coupling_size_MHz": 15.1, "highest_NQR_line_MHz": 4.22}, "Zr5": {"Vzz_1e21_V_per_m2": -2.09, "asymmetry": 0.09, "isotope": "91Zr", "quadrupole_coupling_size_MHz": 8.88, "highest_NQR_line_MHz": 2.66}, "Ir": {"Vzz_1e21_V_per_m2": 7.45, "asymmetry": 0.0, "Vzz_axis": "along c", "isotope": "191Ir", "quadrupole_coupling_size_MHz": 147, "highest_NQR_line_MHz": 73.5}, "In1": {"Vzz_1e21_V_per_m2": -0.92, "asymmetry": 0.0, "isotope": "115In", "quadrupole_coupling_size_MHz": 17.2, "highest_NQR_line_MHz": 2.86}, "In2": {"Vzz_1e21_V_per_m2": 1.33, "asymmetry": 0.0, "isotope": "115In", "quadrupole_coupling_size_MHz": 24.9, "highest_NQR_line_MHz": 4.15}}}, "ground_state": {"method": "r²SCAN", "program": "dft", "energy_above_hull_meV_per_atom": 75, "magnetic_order": "none"}, "notes_on_the_results": {"notes": ["By Löwdin's projections in the DFT code, Ir's d orbitals hold 7.94 electrons, and dxy + dx²−y² − (dxz + dyz)/2 − dz² is −0.03, with z along the axis of Vzz. These counts move charge from anions to cations, so they compare only between sites with like neighbours, and to about 0.03 electron. A positive imbalance makes Vzz more positive, but uneven p orbitals, which aren't counted, often outweigh it.", "The gradient at Ir is less sure than the known error says.", "At Zr1, Zr2, Zr3, Zr4, Zr5, In1 and In2, a coarser mesh of k-points may change the gradient by up to a quarter, or by 0.04 × 10²¹ V/m² where it is small."]}, "run_times": {"this_property": ["r²SCAN single point with electric field gradients (16 atoms, 588 k-points): 2.0 min on 4 vCPUs (Intel Xeon).", "r²SCAN single point with electric field gradients on a coarser k-mesh as a check (16 atoms, 256 k-points): 47 s on 4 vCPUs (Intel Xeon).", "r²SCAN single point (16 atoms, 256 k-points): 60 s on 4 vCPUs (Intel Xeon).", "Together these used 15 vCPU-minutes."]}}